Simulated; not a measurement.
{"material": "TiCr₂ on AlP(001)", "family": "metallic compounds on III–V and II–VI semiconductors", "design": {"semiconductor": "AlP", "face": "(001)", "contact": "TiCr2"}, "name": "TiCr₂ on AlP(001)", "semiconductor": "AlP", "semiconductor_face": "(001)", "contact": "TiCr2", "contact_structure": "relaxed from COD 1525361", "contact_space_group": "P6_3/mmc", "spin": "none, so any magnetic order is left out", "terminating_element": null, "segregated_element": null, "method": "Periodic cells of alternating semiconductor and contact, each with two interfaces and its own orientation of the contact, which takes the strain. The learned potential PET-MAD chose each cell's endings and arrangement. Our DFT code then relaxed all but the semiconductor's middle in r²SCAN (PAW, 480 eV). A barrier joins r²SCAN's Fermi level to the bulk's HSE06 band edges through the electrostatic potential in that middle, with spin–orbit coupling in the valence edge. It and the interface energy are means of the cell's two interfaces. The interface energy is against the bulk semiconductor and the strained contact, whose strain energy is the learned potential's, at the chemical potentials given, which are in the middle of any range that is left free, and against the pure element for any added atoms. That with no reservoir has each cell at the potentials that favour it least, of those that the two crystals allow. A relaxation has settled once its forces are under 0.12 eV/Å and the next step promises under 0.03 eV, or once they are under 0.35 eV/Å and two steps have gained under 0.03 eV.", "check_against_measurements": {"summary": "This method failed its comparison with measurements on such contacts. Against 47 published barriers of cleanly laid contacts on III–V crystals, nearly all pure metals and two on an antimony-covered face, it was 0.30 eV off (root mean square), and 0.19 eV too low on average. The difference between two contacts on one crystal was 0.22 eV off, which is worse than the 0.17 eV of predicting none, though the difference between two semiconductors under one metal did beat that. These compounds, the ordered alloys and interface energies are unchecked. So these values are this method's, and aren't known to be a real contact's.", "properties": {}}, "notes": ["every interface is clean and at 0 K; the search lets the outer 3 to 4 Å of each crystal mix, which for a reactive metal can take up most or all of the contact, as that may be only 11 Å thick", "the search is short and can miss the lowest arrangement, and the barriers have no image lowering or band bending", "the k-mesh is shifted to leave out the zone's centre, so states at a band's very edge aren't sampled; a negative barrier means that the Fermi level lies in the band, and its size is rough", "VASP supplied the band edges' small steps from the k-mesh to the true extrema, and the spin–orbit shift"], "caution": "Some of these results are doubtful; see the notes after them.", "electron_barrier_eV": 0.63, "hole_barrier_eV": 1.62, "hse06_band_gap_eV": 2.26, "interface_energy_J_per_m2": 0.44, "interface_energy_with_no_reservoir_J_per_m2": 0.9, "values_are": "means over the cells", "cells_without_a_result": 0, "barrier_standard_error_eV": 0.2, "barrier_standard_error_is": "from the difference between a cell's two interfaces", "chemical_potentials_against_the_elements_eV": {"Al": -0.75, "P": -0.75, "Ti": -0.12, "Cr": -0.06}, "cells": [{"contact_face": "(10-10)", "contact_strains_percent": [6.3, -0.6], "area_angstrom2": 119.8, "formula": "Al64Cr88P72Ti51", "electron_barrier_eV": 0.55, "hole_barrier_eV": 1.71, "interface_energy_J_per_m2": 0.43, "rough_electron_barriers_at_the_semiconductors_upper_and_lower_faces_from_the_field_in_its_middle_eV": [0.93, 0.17], "depth_of_the_deepest_atom_whose_bonding_differs_from_the_bulks_angstrom": 4.2, "k_mesh": [4, 2, 1], "largest_force_eV_per_angstrom": 0.064, "relaxation_settled": true, "thickest_mixed_layer_angstrom": 2.2, "contact_atoms": 139, "contact_atoms_over_3.6_angstrom_from_the_semiconductors": 92, "structure_from_the_learned_potential": {"lattice_angstrom": [[7.738, 0.0, 0.0], [0.0, 15.477, 0.0], [1.568, 5.139, 38.621]], "species": ["Cr", "Cr", "Cr", "Cr", "Cr", "Cr", "Ti", "Ti", "Ti", "Ti", "Cr", "Ti", "Ti", "Cr", "Cr", "Ti", "Cr", "Ti", "Ti", "Cr", "Ti", "Cr", "Ti", "Ti", "P", "Cr", "Cr", "Cr", "Cr", "Cr", "P", "P", "P", "P", "P", "P", "P", "Cr", "Ti", "Ti", "Al", "Al", "Al", "Al", "Al", "Al", "Al", "Al", "P", "P", "P", "P", "P", "P", "P", "P", "Al", "Al", "Al", "Al", "Al", "Al", "Al", "Al", "P", "P", "P", "P", "P", "P", "P", "P", "Al", "Al", "Al", "Al", "Al", "Al", "Al", "Al", "P", "P", "P", "P", "P", "P", "P", "P", "Al", "Al", "Al", "Al", "Al", "Al", "Al", "Al", "P", "P", "P", "P", "P", "P", "P", "P", "Al", "Al", "Al", "Al", "Al", "Al", "Al", "Al", "P", "P", "P", "P", "P", "P", "P", "P", "Al", "Al", "Al", "Al", "Al", "Al", "Al", "Al", "P", "P", "P", "P", "P", "P", "P", "P", "Al", "Al", "Al", "Al", "Al", "Al", "Al", "Al", "P", "P", "P", "P", "P", "P", "P", "P", "Al", "Al", "Al", "Al", "Al", "Al", "Al", "P", "P", "Ti", "Al", "P", "P", "P", "P", "P", "Cr", "Cr", "P", "Cr", "Cr", "Cr", "Ti", "Ti", "Ti", "Ti", "Cr", "Ti", "Ti", "Cr", "Cr", "Cr", "Ti", "Cr", "Ti", "Ti", "Ti", "Ti", "Ti", "Cr", "Cr", "Cr", "Cr", "Cr", "Cr", "Cr", "Cr", "Cr", "Cr", "Cr", "Cr", "Cr", "Cr", "Cr", "Cr", "Cr", "Cr", "Ti", "Ti", "Ti", "Ti", "Ti", "Ti", "Cr", "Cr", "Cr", "Cr", "Cr", "Cr", "Ti", "Ti", "Ti", "Ti", "Ti", "Ti", "Cr", "Cr", "Cr", "Cr", "Cr", "Cr", "Cr", "Cr", "Cr", "Cr", "Cr", "Cr", "Cr", "Cr", "Cr", "Cr", "Cr", "Cr", "Ti", "Ti", "Ti", "Ti", "Ti", "Ti", "Cr", "Cr", "Cr", "Cr", "Cr", "Cr", "Ti", "Ti", "Ti", "Ti", "Ti", "Ti", "Cr", "Cr", "Cr", "Cr", "Cr", "Cr", "Cr", "Cr", "Cr", "Cr", "Cr", "Cr"], "cartesian_positions_angstrom": [[2.308, 10.587, -13.944], [2.282, 2.991, -13.993], [2.322, 13.256, -13.875], [2.283, 8.072, -13.879], [2.288, 0.337, -13.893], [2.282, 5.488, -13.898], [7.603, 4.288, -13.407], [4.698, 4.285, -13.39], [7.59, 9.287, -13.302], [4.714, 9.303, -13.268], [6.155, 1.743, -13.378], [7.668, 14.515, -13.117], [4.672, 14.552, -13.103], [6.142, 6.802, -13.214], [6.131, 11.947, -13.107], [0.778, 11.702, -12.063], [2.251, 9.305, -11.996], [3.786, 11.753, -11.938], [3.812, 1.836, -12.011], [2.276, 4.366, -11.95], [0.732, 1.847, -12.024], [2.326, 14.609, -11.784], [0.771, 6.766, -11.841], [3.767, 6.748, -11.795], [6.204, 0.448, -11.538], [6.147, 5.553, -11.28], [6.13, 10.543, -11.211], [6.145, 13.332, -11.116], [6.141, 2.828, -11.19], [6.126, 7.937, -11.132], [0.235, 4.224, -10.932], [4.307, 4.24, -10.911], [0.29, 9.338, -10.797], [4.168, 9.289, -10.776], [0.619, 13.593, -10.639], [3.954, 13.616, -10.415], [2.224, 0.984, -10.407], [4.534, 0.339, -10.015], [-0.028, 0.143, -9.571], [7.465, 11.67, -9.381], [2.116, 5.466, -9.435], [2.153, 9.428, -9.194], [5.601, 9.725, -8.886], [5.838, 6.034, -8.948], [2.206, 13.481, -8.84], [5.527, 2.344, -8.833], [5.626, 13.639, -8.705], [2.825, 1.797, -8.36], [1.975, 7.525, -7.778], [1.889, 11.409, -7.692], [5.815, 0.193, -7.559], [2.025, 3.87, -7.613], [5.757, 11.657, -7.414], [1.865, 15.331, -7.392], [5.804, 7.859, -7.474], [5.845, 4.147, -7.424], [3.766, 11.586, -6.137], [3.894, -0.0, -6.11], [3.894, 3.918, -6.137], [3.804, 7.713, -6.202], [0.017, 11.589, -6.118], [-0.047, -0.0, -6.08], [0.08, 3.88, -6.174], [0.091, 7.729, -6.226], [3.869, 13.542, -4.788], [3.869, 1.935, -4.788], [3.869, 5.804, -4.788], [3.869, 9.673, -4.788], [0.0, 13.542, -4.788], [0.0, 1.935, -4.788], [0.0, 5.804, -4.788], [0.0, 9.673, -4.788], [5.804, 9.673, -3.42], [5.804, 13.542, -3.42], [5.804, 1.935, -3.42], [5.804, 5.804, -3.42], [1.935, 9.673, -3.42], [1.935, 13.542, -3.42], [1.935, 1.935, -3.42], [1.935, 5.804, -3.42], [5.804, 11.608, -2.052], [5.804, 0.0, -2.052], [5.804, 3.869, -2.052], [5.804, 7.738, -2.052], [1.935, 11.608, -2.052], [1.935, 0.0, -2.052], [1.935, 3.869, -2.052], [1.935, 7.738, -2.052], [0.0, 7.738, -0.684], [0.0, 11.608, -0.684], [0.0, 0.0, -0.684], [0.0, 3.869, -0.684], [3.869, 7.738, -0.684], [3.869, 11.608, -0.684], [3.869, 0.0, -0.684], [3.869, 3.869, -0.684], [0.0, 9.673, 0.684], [0.0, 13.542, 0.684], [0.0, 1.935, 0.684], [0.0, 5.804, 0.684], [3.869, 9.673, 0.684], [3.869, 13.542, 0.684], [3.869, 1.935, 0.684], [3.869, 5.804, 0.684], [1.935, 5.804, 2.052], [1.935, 9.673, 2.052], [1.935, 13.542, 2.052], [1.935, 1.935, 2.052], [5.804, 5.804, 2.052], [5.804, 9.673, 2.052], [5.804, 13.542, 2.052], [5.804, 1.935, 2.052], [1.935, 7.738, 3.42], [1.935, 11.608, 3.42], [1.935, 0.0, 3.42], [1.935, 3.869, 3.42], [5.804, 7.738, 3.42], [5.804, 11.608, 3.42], [5.804, 0.0, 3.42], [5.804, 3.869, 3.42], [3.869, 3.869, 4.788], [3.869, 7.738, 4.788], [3.869, 11.608, 4.788], [3.869, 0.0, 4.788], [7.738, 3.869, 4.788], [7.738, 7.738, 4.788], [7.738, 11.608, 4.788], [7.738, 0.0, 4.788], [3.859, 5.826, 6.126], [3.869, 9.678, 6.147], [3.868, 13.533, 6.216], [3.862, 1.919, 6.158], [7.752, 5.79, 6.175], [7.738, 9.671, 6.138], [7.734, 13.539, 6.118], [7.757, 1.948, 6.216], [5.778, 5.835, 7.49], [5.805, 9.694, 7.501], [1.933, 9.698, 7.501], [5.773, 1.897, 7.548], [1.968, 5.844, 7.537], [1.865, 13.512, 7.546], [5.868, 13.512, 7.551], [1.984, 1.895, 7.6], [5.483, 3.899, 8.808], [5.854, 7.76, 8.868], [1.894, 7.772, 8.887], [5.846, 15.445, 8.946], [1.875, 15.432, 8.957], [1.836, 11.571, 8.931], [5.882, 11.567, 8.934], [2.18, 3.918, 8.956], [7.682, 4.019, 9.433], [3.857, 11.963, 10.096], [3.865, 14.771, 10.117], [3.883, 7.827, 10.137], [-0.003, 8.098, 10.391], [7.726, 11.092, 10.453], [7.721, 0.068, 10.51], [7.647, 5.732, 11.188], [7.611, 2.441, 11.251], [5.685, 4.151, 11.348], [2.194, 4.187, 11.42], [2.097, 9.482, 12.037], [5.617, 9.485, 12.046], [1.979, 14.526, 12.116], [5.728, 14.517, 12.124], [3.937, 5.869, 12.194], [3.853, 13.244, 12.24], [3.856, 10.852, 12.414], [3.94, 2.681, 12.443], [3.854, 0.341, 12.544], [3.858, 8.204, 12.513], [7.727, 9.515, 12.627], [1.496, 6.911, 12.884], [1.478, 11.986, 12.954], [6.228, 11.983, 12.964], [6.228, 6.954, 12.902], [0.069, 4.173, 12.929], [1.5, 1.568, 13.009], [6.196, 1.524, 13.052], [7.725, 14.505, 13.094], [3.854, 11.961, 14.401], [3.85, 6.824, 14.356], [5.334, 4.212, 14.294], [3.845, 1.56, 14.449], [2.372, 4.202, 14.313], [2.359, 9.415, 14.48], [5.353, 9.422, 14.489], [2.405, 14.493, 14.532], [5.303, 14.486, 14.542], [7.727, 10.626, 14.972], [7.729, 5.502, 14.926], [7.732, 8.138, 14.948], [7.725, 2.945, 14.987], [7.724, 13.236, 15.034], [7.73, 0.309, 15.061], [1.901, 11.929, 15.757], [1.913, 1.629, 15.767], [1.905, 6.803, 15.677], [5.808, 11.929, 15.76], [5.796, 1.628, 15.774], [5.809, 6.806, 15.677], [3.855, 8.108, 16.472], [3.852, 13.232, 16.511], [3.849, 2.956, 16.442], [3.854, 10.623, 16.498], [3.853, 0.297, 16.556], [3.852, 5.476, 16.384], [6.275, 9.356, 17.152], [6.272, 14.526, 17.2], [6.252, 4.217, 17.08], [1.438, 9.355, 17.15], [1.439, 14.528, 17.197], [1.455, 4.217, 17.084], [7.725, 11.938, 17.161], [7.725, 1.648, 17.142], [7.725, 6.779, 17.093], [3.855, 9.35, 18.464], [3.854, 14.529, 18.506], [3.856, 4.212, 18.436], [2.375, 11.937, 18.491], [2.376, 1.654, 18.501], [2.379, 6.766, 18.445], [5.335, 11.937, 18.493], [5.332, 1.654, 18.499], [5.332, 6.766, 18.444], [7.724, 13.213, 19.202], [7.725, 2.905, 19.181], [7.724, 8.019, 19.152], [7.724, 10.676, 19.176], [7.725, 0.386, 19.211], [7.724, 5.505, 19.15], [1.915, 14.536, 19.893], [1.921, 4.202, 19.868], [1.92, 9.349, 19.848], [5.796, 14.537, 19.895], [5.791, 4.202, 19.868], [5.791, 9.35, 19.85], [3.855, 10.676, 20.544], [3.856, 0.38, 20.584], [3.856, 5.499, 20.553], [3.855, 13.212, 20.569], [3.857, 2.9, 20.587], [3.855, 8.024, 20.527], [6.248, 11.953, 21.251], [6.256, 1.641, 21.294], [6.251, 6.756, 21.234], [1.462, 11.953, 21.25], [1.458, 1.642, 21.298], [1.462, 6.756, 21.233], [7.723, 14.541, 21.294], [7.726, 4.2, 21.3], [7.723, 9.356, 21.235], [3.857, 11.943, 22.589], [3.871, 1.627, 22.621], [3.857, 6.772, 22.567], [2.389, 14.518, 22.597], [2.386, 4.2, 22.649], [2.397, 9.366, 22.533], [5.324, 14.517, 22.607], [5.335, 4.203, 22.655], [5.313, 9.365, 22.539], [7.716, 0.318, 23.325], [7.729, 5.438, 23.279], [7.718, 10.653, 23.231], [7.717, 13.258, 23.28], [7.722, 2.938, 23.378], [7.722, 8.126, 23.194], [1.921, 1.621, 24.007], [1.928, 6.789, 23.94], [1.908, 11.938, 23.976], [5.799, 1.624, 24.039], [5.788, 6.788, 23.946], [5.791, 11.94, 23.988]]}, "structure_relaxed_in_r2scan": {"lattice_angstrom": [[7.738, 0.0, 0.0], [0.0, 15.477, 0.0], [1.572, 5.136, 38.579]], "species": ["Cr", "Cr", "Cr", "Cr", "Cr", "Cr", "Ti", "Ti", "Ti", "Ti", "Cr", "Ti", "Ti", "Cr", "Cr", "Ti", "Cr", "Ti", "Ti", "Cr", "Ti", "Cr", "Ti", "Ti", "P", "Cr", "Cr", "Cr", "Cr", "Cr", "P", "P", "P", "P", "P", "P", "P", "Cr", "Ti", "Ti", "Al", "Al", "Al", "Al", "Al", "Al", "Al", "Al", "P", "P", "P", "P", "P", "P", "P", "P", "Al", "Al", "Al", "Al", "Al", "Al", "Al", "Al", "P", "P", "P", "P", "P", "P", "P", "P", "Al", "Al", "Al", "Al", "Al", "Al", "Al", "Al", "P", "P", "P", "P", "P", "P", "P", "P", "Al", "Al", "Al", "Al", "Al", "Al", "Al", "Al", "P", "P", "P", "P", "P", "P", "P", "P", "Al", "Al", "Al", "Al", "Al", "Al", "Al", "Al", "P", "P", "P", "P", "P", "P", "P", "P", "Al", "Al", "Al", "Al", "Al", "Al", "Al", "Al", "P", "P", "P", "P", "P", "P", "P", "P", "Al", "Al", "Al", "Al", "Al", "Al", "Al", "Al", "P", "P", "P", "P", "P", "P", "P", "P", "Al", "Al", "Al", "Al", "Al", "Al", "Al", "P", "P", "Ti", "Al", "P", "P", "P", "P", "P", "Cr", "Cr", "P", "Cr", "Cr", "Cr", "Ti", "Ti", "Ti", "Ti", "Cr", "Ti", "Ti", "Cr", "Cr", "Cr", "Ti", "Cr", "Ti", "Ti", "Ti", "Ti", "Ti", "Cr", "Cr", "Cr", "Cr", "Cr", "Cr", "Cr", "Cr", "Cr", "Cr", "Cr", "Cr", "Cr", "Cr", "Cr", "Cr", "Cr", "Cr", "Ti", "Ti", "Ti", "Ti", "Ti", "Ti", "Cr", "Cr", "Cr", "Cr", "Cr", "Cr", "Ti", "Ti", "Ti", "Ti", "Ti", "Ti", "Cr", "Cr", "Cr", "Cr", "Cr", "Cr", "Cr", "Cr", "Cr", "Cr", "Cr", "Cr", "Cr", "Cr", "Cr", "Cr", "Cr", "Cr", "Ti", "Ti", "Ti", "Ti", "Ti", "Ti", "Cr", "Cr", "Cr", "Cr", "Cr", "Cr", "Ti", "Ti", "Ti", "Ti", "Ti", "Ti", "Cr", "Cr", "Cr", "Cr", "Cr", "Cr", "Cr", "Cr", "Cr", "Cr", "Cr", "Cr"], "cartesian_positions_angstrom": [[2.304, 10.593, -13.923], [2.285, 2.993, -13.993], [2.314, 13.26, -13.868], [2.282, 8.077, -13.859], [2.275, 0.345, -13.873], [2.287, 5.483, -13.869], [7.606, 4.28, -13.407], [4.71, 4.274, -13.399], [7.574, 9.295, -13.298], [4.698, 9.306, -13.259], [6.149, 1.743, -13.381], [7.652, 14.541, -13.107], [4.65, 14.564, -13.097], [6.138, 6.803, -13.226], [6.108, 11.953, -13.078], [0.769, 11.694, -12.078], [2.238, 9.278, -11.968], [3.75, 11.746, -11.925], [3.796, 1.835, -12.027], [2.284, 4.371, -11.912], [0.741, 1.849, -12.039], [2.313, 14.639, -11.794], [0.78, 6.777, -11.876], [3.752, 6.735, -11.801], [6.184, 0.456, -11.544], [6.155, 5.59, -11.296], [6.115, 10.562, -11.261], [6.138, 13.37, -11.104], [6.157, 2.794, -11.19], [6.117, 7.852, -11.135], [0.224, 4.217, -10.915], [4.348, 4.22, -10.926], [0.245, 9.326, -10.782], [4.188, 9.262, -10.762], [0.6, 13.582, -10.66], [3.928, 13.6, -10.395], [2.207, 0.974, -10.416], [4.511, 0.346, -10.074], [-0.015, 0.152, -9.618], [7.432, 11.706, -9.39], [2.08, 5.535, -9.432], [2.128, 9.421, -9.226], [5.625, 9.741, -8.883], [5.869, 6.039, -8.957], [2.153, 13.44, -8.847], [5.607, 2.286, -8.833], [5.631, 13.65, -8.699], [2.828, 1.802, -8.388], [1.962, 7.545, -7.761], [1.898, 11.376, -7.684], [5.806, 0.177, -7.538], [2.02, 3.876, -7.63], [5.772, 11.665, -7.411], [1.913, 15.314, -7.398], [5.804, 7.866, -7.479], [5.83, 4.132, -7.443], [3.775, 11.585, -6.148], [3.899, -0.01, -6.104], [3.882, 3.922, -6.148], [3.804, 7.72, -6.21], [0.034, 11.59, -6.128], [-0.023, -0.004, -6.103], [0.073, 3.882, -6.185], [0.086, 7.736, -6.225], [3.869, 13.542, -4.788], [3.869, 1.935, -4.788], [3.869, 5.804, -4.788], [3.869, 9.673, -4.788], [0.0, 13.542, -4.788], [0.0, 1.935, -4.788], [0.0, 5.804, -4.788], [0.0, 9.673, -4.788], [5.804, 9.673, -3.42], [5.804, 13.542, -3.42], [5.804, 1.935, -3.42], [5.804, 5.804, -3.42], [1.935, 9.673, -3.42], [1.935, 13.542, -3.42], [1.935, 1.935, -3.42], [1.935, 5.804, -3.42], [5.804, 11.608, -2.052], [5.804, 0.0, -2.052], [5.804, 3.869, -2.052], [5.804, 7.738, -2.052], [1.935, 11.608, -2.052], [1.935, 0.0, -2.052], [1.935, 3.869, -2.052], [1.935, 7.738, -2.052], [0.0, 7.738, -0.684], [0.0, 11.608, -0.684], [0.0, 0.0, -0.684], [0.0, 3.869, -0.684], [3.869, 7.738, -0.684], [3.869, 11.608, -0.684], [3.869, 0.0, -0.684], [3.869, 3.869, -0.684], [0.0, 9.673, 0.684], [0.0, 13.542, 0.684], [0.0, 1.935, 0.684], [0.0, 5.804, 0.684], [3.869, 9.673, 0.684], [3.869, 13.542, 0.684], [3.869, 1.935, 0.684], [3.869, 5.804, 0.684], [1.935, 5.804, 2.052], [1.935, 9.673, 2.052], [1.935, 13.542, 2.052], [1.935, 1.935, 2.052], [5.804, 5.804, 2.052], [5.804, 9.673, 2.052], [5.804, 13.542, 2.052], [5.804, 1.935, 2.052], [1.935, 7.738, 3.42], [1.935, 11.608, 3.42], [1.935, 0.0, 3.42], [1.935, 3.869, 3.42], [5.804, 7.738, 3.42], [5.804, 11.608, 3.42], [5.804, 0.0, 3.42], [5.804, 3.869, 3.42], [3.869, 3.869, 4.788], [3.869, 7.738, 4.788], [3.869, 11.608, 4.788], [3.869, 0.0, 4.788], [7.738, 3.869, 4.788], [7.738, 7.738, 4.788], [7.738, 11.608, 4.788], [7.738, 0.0, 4.788], [3.862, 5.825, 6.129], [3.869, 9.681, 6.147], [3.865, 13.532, 6.213], [3.862, 1.922, 6.159], [7.756, 5.796, 6.165], [7.74, 9.673, 6.131], [7.732, 13.541, 6.11], [7.755, 1.945, 6.204], [5.788, 5.839, 7.495], [5.811, 9.707, 7.504], [1.928, 9.708, 7.507], [5.78, 1.902, 7.556], [1.966, 5.848, 7.542], [1.859, 13.52, 7.552], [5.868, 13.518, 7.556], [1.974, 1.9, 7.604], [5.502, 3.906, 8.816], [5.872, 7.774, 8.863], [1.891, 7.786, 8.888], [5.852, 15.444, 8.94], [1.865, 15.436, 8.952], [1.822, 11.579, 8.936], [5.902, 11.576, 8.937], [2.17, 3.922, 8.945], [7.689, 4.003, 9.491], [3.861, 12.01, 10.074], [3.864, 14.803, 10.138], [3.893, 7.836, 10.133], [0.001, 8.056, 10.419], [7.729, 11.146, 10.516], [7.718, 0.076, 10.501], [7.636, 5.723, 11.198], [7.606, 2.403, 11.263], [5.665, 4.138, 11.39], [2.318, 4.192, 11.414], [2.106, 9.451, 12.064], [5.613, 9.464, 12.064], [2.008, 14.536, 12.123], [5.693, 14.53, 12.133], [3.956, 5.856, 12.254], [3.852, 13.16, 12.282], [3.856, 10.886, 12.374], [3.954, 2.639, 12.416], [3.848, 0.32, 12.6], [3.864, 8.175, 12.497], [7.729, 9.44, 12.686], [1.519, 6.849, 12.939], [1.475, 11.968, 12.997], [6.237, 11.968, 13.003], [6.239, 6.912, 12.936], [0.083, 4.154, 12.966], [1.517, 1.582, 13.053], [6.2, 1.538, 13.084], [7.724, 14.522, 13.097], [3.853, 11.957, 14.419], [3.857, 6.792, 14.413], [5.342, 4.213, 14.34], [3.844, 1.585, 14.474], [2.373, 4.21, 14.356], [2.372, 9.376, 14.51], [5.344, 9.389, 14.513], [2.414, 14.494, 14.545], [5.293, 14.478, 14.552], [7.727, 10.63, 14.984], [7.724, 5.489, 14.953], [7.726, 8.119, 14.946], [7.72, 2.929, 15.009], [7.725, 13.237, 15.013], [7.719, 0.298, 15.034], [1.884, 11.932, 15.757], [1.898, 1.63, 15.774], [1.887, 6.793, 15.7], [5.825, 11.932, 15.76], [5.796, 1.627, 15.778], [5.818, 6.797, 15.698], [3.857, 8.086, 16.445], [3.852, 13.238, 16.492], [3.853, 2.962, 16.456], [3.854, 10.64, 16.471], [3.85, 0.318, 16.542], [3.854, 5.446, 16.398], [6.272, 9.36, 17.14], [6.264, 14.524, 17.185], [6.254, 4.211, 17.094], [1.435, 9.356, 17.134], [1.437, 14.53, 17.182], [1.445, 4.208, 17.098], [7.724, 11.946, 17.163], [7.717, 1.632, 17.157], [7.72, 6.773, 17.11], [3.852, 9.357, 18.43], [3.852, 14.525, 18.489], [3.852, 4.207, 18.434], [2.38, 11.94, 18.49], [2.378, 1.641, 18.504], [2.381, 6.764, 18.445], [5.326, 11.938, 18.492], [5.324, 1.642, 18.506], [5.324, 6.768, 18.448], [7.722, 13.214, 19.193], [7.721, 2.902, 19.181], [7.725, 8.032, 19.148], [7.725, 10.677, 19.169], [7.724, 0.379, 19.195], [7.722, 5.508, 19.151], [1.914, 14.536, 19.886], [1.918, 4.197, 19.865], [1.92, 9.356, 19.835], [5.796, 14.536, 19.888], [5.79, 4.199, 19.863], [5.788, 9.356, 19.838], [3.854, 10.679, 20.521], [3.857, 0.375, 20.578], [3.855, 5.497, 20.539], [3.854, 13.216, 20.554], [3.854, 2.896, 20.573], [3.855, 8.035, 20.5], [6.253, 11.952, 21.229], [6.256, 1.638, 21.271], [6.255, 6.762, 21.207], [1.456, 11.954, 21.229], [1.458, 1.638, 21.277], [1.459, 6.762, 21.206], [7.725, 14.538, 21.289], [7.724, 4.201, 21.286], [7.726, 9.362, 21.23], [3.858, 11.941, 22.569], [3.872, 1.625, 22.604], [3.857, 6.78, 22.526], [2.389, 14.522, 22.594], [2.393, 4.199, 22.64], [2.397, 9.365, 22.526], [5.325, 14.518, 22.6], [5.325, 4.202, 22.64], [5.312, 9.364, 22.525], [7.712, 0.329, 23.317], [7.728, 5.428, 23.266], [7.721, 10.652, 23.225], [7.713, 13.257, 23.271], [7.718, 2.942, 23.351], [7.726, 8.106, 23.191], [1.91, 1.624, 23.987], [1.939, 6.791, 23.9], [1.927, 11.935, 23.947], [5.808, 1.619, 24.016], [5.778, 6.785, 23.903], [5.774, 11.931, 23.963]]}}, {"contact_face": "(10-10)", "contact_strains_percent": [-1.5, -6.2], "area_angstrom2": 104.8, "formula": "Al63Cr80P70Ti47", "electron_barrier_eV": 0.72, "hole_barrier_eV": 1.54, "interface_energy_J_per_m2": 0.45, "rough_electron_barriers_at_the_semiconductors_upper_and_lower_faces_from_the_field_in_its_middle_eV": [0.59, 0.84], "k_mesh": [4, 2, 1], "largest_force_eV_per_angstrom": 0.053, "relaxation_settled": true, "thickest_mixed_layer_angstrom": 2.1, "contact_atoms": 127, "contact_atoms_over_3.6_angstrom_from_the_semiconductors": 79, "structure_from_the_learned_potential": {"lattice_angstrom": [[3.869, 7.738, 0.0], [-11.608, 3.869, 0.0], [6.38, 0.311, 40.632]], "species": ["Cr", "Cr", "Cr", "Cr", "Cr", "Cr", "Cr", "Cr", "Cr", "Cr", "Cr", "Cr", "P", "Ti", "Ti", "Ti", "Ti", "Cr", "Ti", "Ti", "Cr", "P", "P", "Cr", "P", "P", "Ti", "Ti", "Ti", "Ti", "P", "P", "Al", "Al", "Al", "Al", "Al", "Al", "Al", "P", "P", "P", "P", "P", "P", "P", "Al", "Al", "Al", "Al", "Al", "Al", "Al", "P", "P", "P", "P", "P", "P", "P", "Al", "Al", "Al", "Al", "Al", "Al", "Al", "P", "P", "P", "P", "P", "P", "P", "Al", "Al", "Al", "Al", "Al", "Al", "Al", "P", "P", "P", "P", "P", "P", "P", "Al", "Al", "Al", "Al", "Al", "Al", "Al", "P", "P", "P", "P", "P", "P", "P", "Al", "Al", "Al", "Al", "Al", "Al", "Al", "P", "P", "P", "P", "P", "P", "P", "Al", "Al", "Al", "Al", "Al", "Al", "Al", "P", "P", "P", "P", "P", "P", "P", "Al", "Al", "Al", "Al", "Al", "Al", "Al", "P", "P", "P", "P", "P", "P", "P", "Al", "Al", "Al", "Al", "Al", "Al", "Ti", "Al", "P", "Cr", "P", "Cr", "P", "P", "P", "Cr", "Cr", "Cr", "P", "P", "Cr", "Ti", "Cr", "Ti", "Ti", "Cr", "Ti", "Ti", "Ti", "Cr", "Ti", "Ti", "Cr", "Cr", "Ti", "Ti", "Ti", "Ti", "Cr", "Cr", "Cr", "Cr", "Cr", "Cr", "Cr", "Cr", "Cr", "Cr", "Cr", "Cr", "Cr", "Cr", "Cr", "Cr", "Cr", "Cr", "Ti", "Ti", "Ti", "Ti", "Ti", "Ti", "Cr", "Cr", "Cr", "Cr", "Cr", "Cr", "Ti", "Ti", "Ti", "Ti", "Ti", "Ti", "Cr", "Cr", "Cr", "Cr", "Cr", "Cr", "Cr", "Cr", "Cr", "Cr", "Cr", "Cr", "Cr", "Cr", "Cr", "Cr", "Cr", "Cr", "Ti", "Ti", "Ti", "Ti", "Ti", "Ti", "Cr", "Cr", "Cr", "Cr", "Cr", "Cr", "Ti", "Ti", "Ti", "Ti", "Ti", "Ti", "Cr", "Cr", "Cr", "Cr", "Cr", "Cr"], "cartesian_positions_angstrom": [[-5.787, 9.098, -16.064], [-3.105, 5.336, -16.062], [-8.947, 7.168, -16.023], [-0.65, 1.404, -15.998], [-6.376, 3.322, -15.959], [0.071, 7.205, -15.948], [-9.972, 5.151, -15.413], [-8.659, 3.344, -15.343], [-2.153, 7.256, -15.295], [-0.831, 5.258, -15.285], [0.36, 3.326, -15.221], [-3.458, 9.125, -15.21], [-4.689, 4.416, -14.631], [-2.318, 3.158, -14.647], [-4.763, 7.079, -14.561], [-7.537, 10.811, -14.553], [-4.754, 1.72, -14.545], [1.567, 8.251, -14.534], [-7.212, 5.441, -14.531], [1.762, 5.306, -14.342], [-7.38, 8.087, -14.318], [-5.565, 9.548, -13.765], [-9.333, 6.62, -13.749], [-9.285, 4.22, -13.314], [-0.586, 4.328, -13.231], [-2.497, 7.984, -13.17], [-2.834, 5.485, -13.158], [-0.12, 1.782, -13.135], [-0.236, 6.858, -12.903], [-7.324, 2.534, -12.822], [2.309, 7.206, -12.679], [-6.284, 6.871, -12.609], [-2.916, 1.653, -12.406], [-4.804, 3.567, -11.785], [-7.278, 4.819, -11.742], [-8.196, 8.045, -11.578], [-4.291, 7.58, -11.524], [-10.979, 3.706, -11.494], [0.748, 4.08, -11.245], [-3.834, 5.536, -10.487], [-3.905, 9.6, -10.37], [-0.026, 1.956, -10.369], [-0.024, 6.063, -10.327], [-3.868, 1.853, -10.281], [-7.659, 9.744, -10.054], [-7.874, 6.149, -10.014], [-1.914, 5.735, -8.983], [-1.987, 9.531, -8.976], [-5.792, 5.783, -8.951], [-1.946, 1.984, -8.922], [1.868, 5.942, -8.898], [-5.706, 9.631, -8.821], [-9.797, 5.815, -8.793], [-5.806, 3.801, -7.624], [-1.95, 7.661, -7.555], [-1.933, 3.88, -7.533], [1.881, 3.951, -7.53], [-5.731, 7.679, -7.5], [1.937, 7.823, -7.5], [-9.668, 3.855, -7.488], [-0.002, -0.004, -6.135], [-0.014, 3.882, -6.137], [-7.71, 3.874, -6.162], [-7.743, 7.736, -6.183], [-0.013, 7.741, -6.162], [-3.888, 3.863, -6.183], [-3.836, 7.73, -6.129], [0.0, 1.935, -4.788], [0.0, 5.804, -4.788], [-7.738, 5.804, -4.788], [-7.738, 9.673, -4.788], [-3.869, 1.935, -4.788], [-3.869, 5.804, -4.788], [-3.869, 9.673, -4.788], [-5.804, 9.673, -3.42], [-9.673, 5.804, -3.42], [-1.935, 9.673, -3.42], [-5.804, 5.804, -3.42], [1.935, 5.804, -3.42], [-1.935, 1.935, -3.42], [-1.935, 5.804, -3.42], [-9.673, 3.869, -2.052], [1.935, 3.869, -2.052], [-5.804, 3.869, -2.052], [-5.804, 7.738, -2.052], [1.935, 7.738, -2.052], [-1.935, 3.869, -2.052], [-1.935, 7.738, -2.052], [-3.869, 7.738, -0.684], [-7.738, 3.869, -0.684], [0.0, 7.738, -0.684], [-3.869, 3.869, -0.684], [-7.738, 7.738, -0.684], [0.0, 0.0, -0.684], [0.0, 3.869, -0.684], [-3.869, 9.673, 0.684], [-7.738, 5.804, 0.684], [-3.869, 1.935, 0.684], [-3.869, 5.804, 0.684], [-7.738, 9.673, 0.684], [0.0, 1.935, 0.684], [0.0, 5.804, 0.684], [-1.935, 5.804, 2.052], [-5.804, 1.935, 2.052], [1.935, 5.804, 2.052], [-1.935, 1.935, 2.052], [-5.804, 5.804, 2.052], [-5.804, 9.673, 2.052], [-9.673, 5.804, 2.052], [-1.935, 7.738, 3.42], [-5.804, 3.869, 3.42], [1.935, 7.738, 3.42], [-1.935, 3.869, 3.42], [-5.804, 7.738, 3.42], [-9.673, 3.869, 3.42], [1.935, 3.869, 3.42], [0.0, 3.869, 4.788], [0.0, 7.738, 4.788], [-7.738, 7.738, 4.788], [0.0, 0.0, 4.788], [-3.869, 3.869, 4.788], [-3.869, 7.738, 4.788], [-7.738, 3.869, 4.788], [0.018, 5.799, 6.169], [-3.898, 1.938, 6.148], [-7.709, 9.684, 6.202], [-0.053, 1.917, 6.2], [-3.835, 5.799, 6.188], [-3.876, 9.661, 6.154], [-7.733, 5.823, 6.102], [-9.65, 5.763, 7.46], [-5.829, 5.836, 7.486], [-5.82, 1.968, 7.516], [1.95, 5.804, 7.534], [-2.031, 1.898, 7.572], [-1.886, 5.801, 7.577], [-5.763, 9.642, 7.586], [-9.398, 3.889, 8.843], [-5.834, 3.92, 8.864], [-9.639, 7.672, 8.871], [-1.946, 7.792, 8.892], [-5.848, 7.695, 8.946], [-1.905, 3.793, 8.992], [1.745, 7.724, 9.022], [0.153, 0.472, 9.838], [-3.882, 4.661, 9.921], [0.037, 3.022, 10.207], [-3.867, 7.437, 10.266], [-7.737, 7.485, 10.443], [-7.577, 4.156, 10.489], [1.233, 5.514, 10.567], [-0.438, 7.928, 10.71], [-7.969, 9.892, 10.882], [1.984, 7.654, 11.48], [-4.062, 9.573, 11.746], [-2.182, 3.558, 11.868], [-1.318, 5.642, 11.88], [-10.138, 5.577, 11.895], [-4.468, 3.649, 12.041], [-3.587, 5.708, 12.166], [-6.33, 9.228, 12.373], [-7.392, 11.434, 12.429], [-1.079, 1.676, 12.656], [-4.989, 7.427, 12.684], [-8.46, 6.63, 12.813], [0.316, 3.888, 12.873], [0.386, 6.667, 12.866], [-2.321, 7.773, 12.945], [-6.169, 5.286, 12.987], [-6.198, 2.676, 12.956], [-3.596, 1.542, 13.025], [-8.684, 3.875, 13.036], [-8.862, 9.202, 13.097], [-6.807, 10.389, 14.417], [-1.673, 5.363, 14.406], [-10.72, 5.386, 14.44], [-1.637, 2.764, 14.509], [-4.152, 6.505, 14.53], [-4.314, 9.195, 14.484], [2.312, 7.767, 14.508], [-4.084, 3.908, 14.52], [-6.718, 7.71, 14.554], [-8.081, 5.604, 15.086], [-0.32, 7.52, 15.086], [0.918, 5.621, 15.107], [-1.657, 9.477, 15.11], [-9.335, 7.492, 15.11], [-6.766, 3.615, 15.123], [-9.043, 3.657, 15.88], [-0.006, 3.666, 15.88], [-2.584, 7.518, 15.894], [-5.805, 5.557, 15.923], [-8.424, 9.436, 15.916], [-3.231, 1.725, 15.904], [-2.272, 3.682, 16.691], [-4.866, 7.539, 16.709], [-7.442, 11.409, 16.66], [-3.517, 5.559, 16.708], [-6.132, 9.438, 16.665], [-0.942, 1.693, 16.696], [-3.496, 9.69, 17.331], [-9.934, 5.823, 17.319], [-0.899, 5.83, 17.319], [-4.918, 3.401, 17.342], [-7.498, 7.266, 17.346], [1.532, 7.28, 17.337], [-7.43, 4.609, 17.354], [1.59, 4.612, 17.364], [-0.984, 8.487, 17.345], [-2.911, 4.612, 18.809], [-5.492, 8.481, 18.816], [-0.332, 0.75, 18.811], [-5.429, 5.811, 18.835], [-8.007, 9.687, 18.822], [-2.849, 1.946, 18.823], [-2.976, 7.28, 18.83], [-9.429, 3.411, 18.816], [-0.394, 3.415, 18.827], [-8.056, 5.556, 19.502], [0.979, 5.564, 19.508], [-1.612, 9.422, 19.509], [-6.808, 3.663, 19.511], [-9.376, 7.538, 19.515], [-0.352, 7.539, 19.501], [-10.323, 5.59, 20.266], [-1.291, 5.586, 20.265], [-3.876, 9.447, 20.278], [-7.108, 7.512, 20.271], [1.92, 7.518, 20.269], [-4.546, 3.63, 20.272], [-3.578, 5.587, 21.016], [-6.147, 9.469, 21.019], [-0.997, 1.746, 21.03], [-4.826, 7.484, 21.039], [-7.406, 11.379, 21.016], [-2.255, 3.627, 21.014], [-8.649, 3.881, 21.714], [0.388, 3.896, 21.72], [-2.199, 7.738, 21.72], [-6.222, 5.334, 21.716], [-8.772, 9.229, 21.713], [-3.637, 1.461, 21.706], [-8.715, 6.553, 21.732], [0.32, 6.551, 21.724], [-6.158, 2.666, 21.743], [-4.219, 6.514, 23.129], [-6.724, 10.452, 23.119], [-1.637, 2.675, 23.128], [-6.713, 7.764, 23.175], [2.327, 7.778, 23.185], [-4.183, 3.844, 23.167], [-4.252, 9.18, 23.234], [-10.719, 5.38, 23.202], [-1.666, 5.323, 23.181], [-9.354, 7.542, 23.886], [-0.31, 7.466, 23.898], [-6.812, 3.595, 23.915], [-8.137, 5.629, 23.863], [0.962, 5.633, 23.886], [-1.673, 9.44, 23.93]]}, "structure_relaxed_in_r2scan": {"lattice_angstrom": [[3.869, 7.738, 0.0], [-11.608, 3.869, 0.0], [6.383, 0.292, 40.633]], "species": ["Cr", "Cr", "Cr", "Cr", "Cr", "Cr", "Cr", "Cr", "Cr", "Cr", "Cr", "Cr", "P", "Ti", "Ti", "Ti", "Ti", "Cr", "Ti", "Ti", "Cr", "P", "P", "Cr", "P", "P", "Ti", "Ti", "Ti", "Ti", "P", "P", "Al", "Al", "Al", "Al", "Al", "Al", "Al", "P", "P", "P", "P", "P", "P", "P", "Al", "Al", "Al", "Al", "Al", "Al", "Al", "P", "P", "P", "P", "P", "P", "P", "Al", "Al", "Al", "Al", "Al", "Al", "Al", "P", "P", "P", "P", "P", "P", "P", "Al", "Al", "Al", "Al", "Al", "Al", "Al", "P", "P", "P", "P", "P", "P", "P", "Al", "Al", "Al", "Al", "Al", "Al", "Al", "P", "P", "P", "P", "P", "P", "P", "Al", "Al", "Al", "Al", "Al", "Al", "Al", "P", "P", "P", "P", "P", "P", "P", "Al", "Al", "Al", "Al", "Al", "Al", "Al", "P", "P", "P", "P", "P", "P", "P", "Al", "Al", "Al", "Al", "Al", "Al", "Al", "P", "P", "P", "P", "P", "P", "P", "Al", "Al", "Al", "Al", "Al", "Al", "Ti", "Al", "P", "Cr", "P", "Cr", "P", "P", "P", "Cr", "Cr", "Cr", "P", "P", "Cr", "Ti", "Cr", "Ti", "Ti", "Cr", "Ti", "Ti", "Ti", "Cr", "Ti", "Ti", "Cr", "Cr", "Ti", "Ti", "Ti", "Ti", "Cr", "Cr", "Cr", "Cr", "Cr", "Cr", "Cr", "Cr", "Cr", "Cr", "Cr", "Cr", "Cr", "Cr", "Cr", "Cr", "Cr", "Cr", "Ti", "Ti", "Ti", "Ti", "Ti", "Ti", "Cr", "Cr", "Cr", "Cr", "Cr", "Cr", "Ti", "Ti", "Ti", "Ti", "Ti", "Ti", "Cr", "Cr", "Cr", "Cr", "Cr", "Cr", "Cr", "Cr", "Cr", "Cr", "Cr", "Cr", "Cr", "Cr", "Cr", "Cr", "Cr", "Cr", "Ti", "Ti", "Ti", "Ti", "Ti", "Ti", "Cr", "Cr", "Cr", "Cr", "Cr", "Cr", "Ti", "Ti", "Ti", "Ti", "Ti", "Ti", "Cr", "Cr", "Cr", "Cr", "Cr", "Cr"], "cartesian_positions_angstrom": [[-5.795, 9.095, -16.077], [-3.089, 5.353, -16.057], [-8.932, 7.216, -16.041], [-0.655, 1.428, -16.003], [-6.373, 3.319, -15.948], [0.071, 7.23, -15.972], [-9.95, 5.164, -15.429], [-8.668, 3.385, -15.354], [-2.145, 7.246, -15.295], [-0.833, 5.295, -15.278], [0.357, 3.328, -15.246], [-3.476, 9.138, -15.203], [-4.691, 4.453, -14.612], [-2.325, 3.172, -14.647], [-4.759, 7.092, -14.6], [-7.55, 10.859, -14.607], [-4.753, 1.724, -14.514], [1.556, 8.286, -14.557], [-7.193, 5.46, -14.548], [1.737, 5.355, -14.43], [-7.404, 8.12, -14.323], [-5.591, 9.581, -13.752], [-9.318, 6.669, -13.752], [-9.304, 4.271, -13.358], [-0.645, 4.338, -13.204], [-2.466, 7.97, -13.151], [-2.851, 5.505, -13.161], [-0.059, 1.829, -13.14], [-0.261, 6.831, -12.885], [-7.306, 2.502, -12.841], [2.302, 7.166, -12.719], [-6.307, 6.917, -12.61], [-2.853, 1.647, -12.377], [-4.792, 3.584, -11.772], [-7.303, 4.808, -11.753], [-8.234, 7.945, -11.483], [-4.283, 7.61, -11.547], [-11.021, 3.697, -11.506], [0.741, 4.025, -11.245], [-3.853, 5.542, -10.502], [-3.92, 9.609, -10.359], [-0.046, 1.926, -10.352], [-0.006, 6.03, -10.322], [-3.862, 1.871, -10.302], [-7.657, 9.719, -10.068], [-7.841, 6.094, -9.963], [-1.911, 5.723, -9.01], [-1.985, 9.525, -8.997], [-5.756, 5.782, -8.922], [-1.958, 1.982, -8.913], [1.878, 5.935, -8.902], [-5.712, 9.628, -8.819], [-9.804, 5.793, -8.795], [-5.799, 3.787, -7.622], [-1.952, 7.653, -7.572], [-1.936, 3.883, -7.531], [1.887, 3.938, -7.532], [-5.734, 7.682, -7.49], [1.934, 7.813, -7.496], [-9.674, 3.845, -7.476], [-0.007, -0.003, -6.136], [-0.012, 3.882, -6.147], [-7.706, 3.872, -6.17], [-7.745, 7.735, -6.184], [-0.019, 7.737, -6.172], [-3.888, 3.861, -6.184], [-3.83, 7.731, -6.136], [0.0, 1.935, -4.788], [0.0, 5.804, -4.788], [-7.738, 5.804, -4.788], [-7.738, 9.673, -4.788], [-3.869, 1.935, -4.788], [-3.869, 5.804, -4.788], [-3.869, 9.673, -4.788], [-5.804, 9.673, -3.42], [-9.673, 5.804, -3.42], [-1.935, 9.673, -3.42], [-5.804, 5.804, -3.42], [1.935, 5.804, -3.42], [-1.935, 1.935, -3.42], [-1.935, 5.804, -3.42], [-9.673, 3.869, -2.052], [1.935, 3.869, -2.052], [-5.804, 3.869, -2.052], [-5.804, 7.738, -2.052], [1.935, 7.738, -2.052], [-1.935, 3.869, -2.052], [-1.935, 7.738, -2.052], [-3.869, 7.738, -0.684], [-7.738, 3.869, -0.684], [0.0, 7.738, -0.684], [-3.869, 3.869, -0.684], [-7.738, 7.738, -0.684], [0.0, 0.0, -0.684], [0.0, 3.869, -0.684], [-3.869, 9.673, 0.684], [-7.738, 5.804, 0.684], [-3.869, 1.935, 0.684], [-3.869, 5.804, 0.684], [-7.738, 9.673, 0.684], [0.0, 1.935, 0.684], [0.0, 5.804, 0.684], [-1.935, 5.804, 2.052], [-5.804, 1.935, 2.052], [1.935, 5.804, 2.052], [-1.935, 1.935, 2.052], [-5.804, 5.804, 2.052], [-5.804, 9.673, 2.052], [-9.673, 5.804, 2.052], [-1.935, 7.738, 3.42], [-5.804, 3.869, 3.42], [1.935, 7.738, 3.42], [-1.935, 3.869, 3.42], [-5.804, 7.738, 3.42], [-9.673, 3.869, 3.42], [1.935, 3.869, 3.42], [0.0, 3.869, 4.788], [0.0, 7.738, 4.788], [-7.738, 7.738, 4.788], [0.0, 0.0, 4.788], [-3.869, 3.869, 4.788], [-3.869, 7.738, 4.788], [-7.738, 3.869, 4.788], [0.008, 5.802, 6.174], [-3.908, 1.934, 6.157], [-7.722, 9.686, 6.204], [-0.067, 1.915, 6.194], [-3.828, 5.801, 6.181], [-3.88, 9.663, 6.154], [-7.741, 5.817, 6.088], [-9.656, 5.721, 7.436], [-5.832, 5.834, 7.46], [-5.835, 1.97, 7.538], [1.932, 5.787, 7.546], [-2.038, 1.888, 7.586], [-1.887, 5.812, 7.6], [-5.77, 9.647, 7.584], [-9.417, 3.884, 8.863], [-5.879, 3.946, 8.861], [-9.664, 7.63, 8.828], [-1.965, 7.799, 8.929], [-5.855, 7.687, 8.914], [-1.96, 3.8, 8.974], [1.725, 7.695, 9.063], [0.153, 0.526, 9.884], [-3.929, 4.664, 9.912], [0.009, 3.091, 10.19], [-3.904, 7.461, 10.279], [-7.726, 7.497, 10.435], [-7.597, 4.305, 10.512], [1.398, 5.439, 10.538], [-0.379, 7.884, 10.674], [-7.857, 9.884, 10.884], [1.998, 7.659, 11.51], [-4.099, 9.607, 11.729], [-2.185, 3.546, 11.801], [-1.314, 5.625, 11.904], [-10.18, 5.579, 11.876], [-4.44, 3.634, 12.029], [-3.579, 5.72, 12.16], [-6.293, 9.207, 12.432], [-7.446, 11.458, 12.482], [-1.086, 1.718, 12.626], [-4.987, 7.411, 12.668], [-8.431, 6.561, 12.731], [0.34, 3.896, 12.863], [0.419, 6.643, 12.851], [-2.262, 7.81, 12.996], [-6.168, 5.243, 13.044], [-6.206, 2.679, 12.903], [-3.602, 1.52, 13.046], [-8.668, 3.908, 13.066], [-8.854, 9.15, 13.085], [-6.791, 10.368, 14.359], [-1.68, 5.375, 14.413], [-10.711, 5.4, 14.441], [-1.639, 2.774, 14.502], [-4.139, 6.51, 14.515], [-4.275, 9.209, 14.47], [2.32, 7.768, 14.496], [-4.08, 3.913, 14.506], [-6.703, 7.688, 14.548], [-8.071, 5.602, 15.09], [-0.309, 7.522, 15.092], [0.917, 5.614, 15.088], [-1.634, 9.475, 15.117], [-9.335, 7.481, 15.103], [-6.744, 3.605, 15.128], [-9.023, 3.661, 15.872], [0.005, 3.667, 15.877], [-2.563, 7.53, 15.905], [-5.796, 5.556, 15.923], [-8.424, 9.426, 15.894], [-3.211, 1.73, 15.906], [-2.255, 3.69, 16.679], [-4.854, 7.544, 16.672], [-7.419, 11.397, 16.622], [-3.515, 5.572, 16.688], [-6.122, 9.44, 16.635], [-0.932, 1.693, 16.668], [-3.474, 9.694, 17.33], [-9.932, 5.824, 17.325], [-0.894, 5.833, 17.34], [-4.893, 3.404, 17.348], [-7.491, 7.267, 17.345], [1.541, 7.279, 17.337], [-7.417, 4.608, 17.36], [1.592, 4.612, 17.358], [-0.963, 8.488, 17.36], [-2.894, 4.616, 18.809], [-5.482, 8.487, 18.792], [-0.322, 0.746, 18.792], [-5.418, 5.818, 18.822], [-7.997, 9.686, 18.801], [-2.831, 1.946, 18.819], [-2.967, 7.285, 18.823], [-9.42, 3.412, 18.8], [-0.384, 3.414, 18.817], [-8.051, 5.558, 19.497], [0.987, 5.564, 19.499], [-1.596, 9.428, 19.51], [-6.793, 3.668, 19.503], [-9.369, 7.538, 19.505], [-0.341, 7.537, 19.508], [-10.319, 5.59, 20.255], [-1.279, 5.584, 20.262], [-3.87, 9.449, 20.259], [-7.098, 7.517, 20.256], [1.935, 7.519, 20.26], [-4.528, 3.639, 20.258], [-3.562, 5.595, 21.012], [-6.142, 9.467, 20.995], [-0.988, 1.741, 21.021], [-4.818, 7.491, 21.018], [-7.398, 11.373, 20.997], [-2.247, 3.628, 21.017], [-8.642, 3.885, 21.702], [0.401, 3.89, 21.712], [-2.187, 7.75, 21.717], [-6.219, 5.344, 21.706], [-8.769, 9.221, 21.694], [-3.628, 1.463, 21.707], [-8.71, 6.542, 21.727], [0.336, 6.546, 21.725], [-6.155, 2.682, 21.722], [-4.206, 6.512, 23.123], [-6.734, 10.442, 23.105], [-1.625, 2.682, 23.14], [-6.717, 7.772, 23.172], [2.34, 7.765, 23.173], [-4.183, 3.85, 23.156], [-4.255, 9.186, 23.203], [-10.719, 5.362, 23.198], [-1.653, 5.335, 23.175], [-9.368, 7.518, 23.888], [-0.324, 7.468, 23.885], [-6.815, 3.602, 23.888], [-8.137, 5.636, 23.866], [0.975, 5.605, 23.869], [-1.66, 9.466, 23.907]]}}], "notes_on_the_results": {"notes": ["in cells 1 and 2 the two interfaces together are rich in the semiconductor's anions, as the search could choose among a face's endings and add atoms; a real contact with fewer to draw on could have another barrier", "in all of its cells the two crystals have mixed, so the interface isn't abrupt: the barrier there is that of the mixed layer found, and not of the contact's own crystal and face, and the interface energy includes the heat of that reaction, as far as this thin cell and short search let it go", "the search could add or remove atoms at the chemical potentials given, as if from a reservoir, and the interface energy includes what that gained; had the two crystals been their only source, with pure elements left over, the same cells would give 0.90 J/m², or less if those elements reacted in turn"]}, "run_times": ["structure search with the learned potential PET-MAD, 3 runs (248 to 275 atoms): 1,569 to 1,698 s each on 16 vCPUs (AMD EPYC).", "r²SCAN relaxation in our DFT code, 2 runs (260 to 275 atoms): 277 to 301 s each on 60 vCPUs (AMD EPYC, Intel Xeon).", "r²SCAN single point in our DFT code (275 atoms): 2,096 s on 60 vCPUs (Intel Xeon).", "r²SCAN single point in our DFT code (260 atoms): 295 s on 60 vCPUs (Intel Xeon)."]}